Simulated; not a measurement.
{"formula": "C6H6Br2O3", "space_group": "C2/c", "property": "band gap", "method": {"name": "HSE06, without phonons or spin–orbit coupling, but for the values that name the coupling", "program": "dft", "known_error": "In our tests on crystals of molecules or rare-gas atoms, HSE06's gap was 2 to 4.6 eV narrower than our G₀W₀'s and 3.8 narrower than one measured band gap, though 0.3 above one edge of absorption."}, "notes": ["Coordinates of k are in the reciprocal axes of the conventional cell."], "structure": {"cell": {"a": 25.817, "b": 4.399, "c": 16.499, "beta": 119.81}, "sites": [["C", "8f", 0.0687, 0.1747, 0.4888], ["C", "8f", 0.0898, 0.2497, 0.4282], ["C", "8f", 0.0996, 0.0292, 0.0619], ["C", "8f", 0.1423, 0.1124, 0.4417], ["C", "8f", 0.1515, 0.1652, 0.0731], ["C", "8f", 0.1727, 0.0949, 0.0131], ["H", "8f", 0.0225, 0.5099, 0.3516], ["H", "8f", 0.028, 0.2777, 0.4798], ["H", "8f", 0.0688, 0.4166, 0.7489], ["H", "8f", 0.067, 0.4274, 0.1635], ["H", "8f", 0.0669, 0.09, 0.6419], ["H", "8f", 0.2135, 0.199, 0.0232], ["O", "8f", 0.0503, 0.4, 0.6812], ["O", "8f", 0.0612, 0.4502, 0.3577], ["O", "8f", 0.0801, 0.0959, 0.1227], ["Br", "8f", 0.1722, 0.2081, 0.3608], ["Br", "8f", 0.196, 0.4321, 0.1741]], "relaxed_in": "r²SCAN+rVV10", "starting_structure": "a measured one from the Crystallography Open Database"}, "values": {"band_gap_eV": 4.08, "gap_type": "indirect", "valence_top_at": "zone-boundary point k = (0.5, 0.5, 0)", "conduction_bottom_at": "Γ", "least_direct_gap_eV": 4.59, "least_direct_gap_at": "zone-boundary point k = (0.5, 0.5, 0)", "band_gap_with_spin_orbit_eV": 4.08}, "ground_state": {"method": "r²SCAN+rVV10", "program": "dft", "energy_above_hull_meV_per_atom": 215, "band_gap_eV": 3.3, "magnetic_order": "none"}, "notes_on_the_results": {"notes": ["Spin–orbit coupling doesn't change the gap in r²SCAN on this structure, and so is taken not to change HSE06's.", "The remaining notes are on the crystal's structure and ground state.", "Its volume ends 7% smaller than in the measured structure from which it began. The calculation leaves out thermal and zero-point expansion."]}, "run_times": {"this_property": ["HSE06 single point with band energies (68 atoms, 12 k-points, bands at 3 k-points): 50 s on 32 vCPUs (Intel Xeon).", "r²SCAN single point, 2 runs (68 atoms): 18 s (20 k-points) and 30 s (60 k-points) on 16 vCPUs (Intel Xeon).", "r²SCAN single point with band energies, 2 runs (68 atoms, 20 k-points): 25 s (bands at 13 k-points) and 43 s (bands at 44 k-points) on 16 vCPUs (Intel Xeon).", "r²SCAN+SOC single point with band energies (68 atoms, 20 k-points, with a search for the band edges over many further k-points): 53 s on 16 vCPUs (Intel Xeon).", "Together these used 72 vCPU-minutes.", "Of these, the runs added for a study of the band edges with spin–orbit coupling (methods run: r²SCAN, r²SCAN+SOC) used 45 vCPU-minutes.", "A calculation may also rest on runs that weren't added for it."]}}